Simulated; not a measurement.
{"material": "amorphous Hf₀.₉Ba₀.₁O₁.₉ on Si", "family": "amorphous insulators on silicon, germanium and other cubic channels", "design": {"channel": "Si", "host": "Hf", "guest": "Ba", "share": 0.1, "nitrogen": 0}, "what": "one periodic stack of amorphous Hf₀.₉Ba₀.₁O₁.₉ and Si(001), with two interfaces", "formula": "Ba4Hf34O88Si88", "method": "A stack is periodic, with two abrupt interfaces on Si(001), and has no native oxide, interlayer, hydrogen or fixed charge. The insulator has just enough extra anions to take the electrons of the faces' cut bonds. The insulator was melted and quenched between the faces by the learned potential PET-MAD, with every mass set to 25 u, under restraints that keep the channel whole, its back bonds free of anions, the anions apart and the film unpolarised. Then r²SCAN relaxed it for up to about eight steps at one k-point, with the channel's inner planes held, and lined up the two sides by the potentials at their atoms. The insulator's edges are medians over 6 cells of the glass alone, which PET-MAD quenched and r²SCAN relaxed. They are from PBE0 with 1/ε∞ of exact exchange, in one snapshot of PET-MAD's zero-point and 300 K vibrations. The channel's edges are HSE06's at r²SCAN's lattice, with the valence edge raised as spin–orbit coupling raises r²SCAN's. The code is our DFT code, but for the channel's lattice and spin–orbit shift and the glass's ε∞, which are VASP's.", "check_against_measurements": {"summary": "This method failed its check, against internal photoemission from one group on 12 channels and photoemission from seven groups on silicon. Between channels, a change in the insulator's conduction edge over the channel's valence edge was 0.68 eV off (root mean square), where 0.5 was allowed and predicting no change gives 0.70. A change of insulator was 0.69 eV off for electrons, against 0.64, and 0.87 for holes, against 0.92. Without silica, both were about twice as far off as predicting no change. Against internal photoemission, the conduction edges of insulators other than silica lay 0.5 eV too low on silicon, on average, and 0.5 eV too high on germanium. Barriers for holes were 0.7 eV too high on average, and Al₂O₃'s and HfO₂'s on silicon 0.9 to 2.3 eV too high. Nine of the alloy channels weren't compared, SiGe among them. The channel's gap, which the barrier for electrons subtracts, is unchecked, as are the density, the permittivity and the bonds.", "properties": {}}, "caveats": ["The potential feels no long-range field, and it sets where the ions near the interface end up, and so the interface's dipole. Melting eight pairs again in r²SCAN moved their mean barriers by up to 0.7 eV, and the standard errors leave that out.", "A stack has a gap if r²SCAN gives it over 0.3 eV at its one k-point. The others are averaged in, and the mean is unsound if they are the majority.", "By our own rule, a cell is partly crystallised if its cations' strongest Bragg peak is over half a perfect crystal's. Glassy ones have 0.15 to 0.4 of it, and some lie between.", "The hybrid's gaps of these glasses can miss those of real films by about 2 eV either way. Silica's is 9.9 eV against a measured 8.9 (Afanas'ev and Stesmans, 2000)."], "against_photoemission": "This very pair wasn't compared. In the check's HfO₂ on Si, the insulator's conduction edge over the channel's valence edge is 0.65 eV below the median of 3 series of measurements (whose values span 0.1 eV), and the barrier for holes is 1.12 eV above the median of 6 series of measurements (whose values span 0.6 eV). In the check's Hf₀.₉Si₀.₁O₂ on Si, the insulator's conduction edge over the channel's valence edge is 0.25 eV below one group's measured value, and the barrier for holes is 0.63 eV above one group's measured value. This design may miss by another amount.", "this_stack": {"electron_barrier_ev": 1.447, "hole_barrier_ev": 3.491, "r2scan_gap_at_one_k_point_ev": 1.207}, "mean_of_all_stacks": {"electron_barrier_ev": 1.687, "hole_barrier_ev": 3.251, "percent_with_a_gap": 100.0}, "partly_crystallised": false, "strongest_bragg_peak_of_the_cations": 0.22, "mean_atom_of_the_channel_faces": {"bonds_to_insulator_anions": 2.0, "bonds_to_insulator_cations": 0.0, "bonds_along_the_face": 0.0, "share_with_under_four_bonds": 0.0}, "largest_force_left_ev_angstrom": 0.11, "quench_ps": 13.8, "structure_from_learned_potential": {"lattice_angstrom": [[10.88, 0.0, 0.0], [0.0, 10.88, 0.0], [0.0, 0.0, 31.704]], "sites_fractional": [["Si", 0.9751, 0.9817, 0.4301], ["Si", 0.2663, 0.2822, 0.4349], ["Si", 0.9906, 0.5277, 0.4316], ["Si", 0.2131, 0.714, 0.4249], ["Si", 0.5109, 0.0188, 0.4281], ["Si", 0.7251, 0.2211, 0.4267], ["Si", 0.4921, 0.4708, 0.4321], ["Si", 0.7682, 0.7741, 0.4304], ["Si", 0.1143, 0.3796, 0.3918], ["Si", 0.3634, 0.1297, 0.3894], ["Si", 0.1175, 0.8722, 0.3864], ["Si", 0.3742, 0.6134, 0.3889], ["Si", 0.622, 0.3681, 0.3849], ["Si", 0.873, 0.1209, 0.3854], ["Si", 0.6188, 0.8728, 0.3876], ["Si", 0.8663, 0.6325, 0.3841], ["Si", 0.0001, 0.2505, 0.3451], ["Si", 0.2467, 0.9991, 0.3449], ["Si", 0.9972, 0.7501, 0.3418], ["Si", 0.2453, 0.4952, 0.3447], ["Si", 0.4941, 0.2452, 0.3433], ["Si", 0.7463, 0.996, 0.3432], ["Si", 0.4954, 0.745, 0.3451], ["Si", 0.7464, 0.498, 0.3434], ["Si", 0.125, 0.125, 0.3003], ["Si", 0.375, 0.375, 0.3003], ["Si", 0.125, 0.625, 0.3003], ["Si", 0.375, 0.875, 0.3003], ["Si", 0.625, 0.125, 0.3003], ["Si", 0.875, 0.375, 0.3003], ["Si", 0.625, 0.625, 0.3003], ["Si", 0.875, 0.875, 0.3003], ["Si", 0.0, 0.0, 0.2574], ["Si", 0.25, 0.25, 0.2574], ["Si", 0.0, 0.5, 0.2574], ["Si", 0.25, 0.75, 0.2574], ["Si", 0.5, 0.0, 0.2574], ["Si", 0.75, 0.25, 0.2574], ["Si", 0.5, 0.5, 0.2574], ["Si", 0.75, 0.75, 0.2574], ["Si", 0.125, 0.375, 0.2145], ["Si", 0.375, 0.125, 0.2145], ["Si", 0.125, 0.875, 0.2145], ["Si", 0.375, 0.625, 0.2145], ["Si", 0.625, 0.375, 0.2145], ["Si", 0.875, 0.125, 0.2145], ["Si", 0.625, 0.875, 0.2145], ["Si", 0.875, 0.625, 0.2145], ["Si", 0.0, 0.25, 0.1716], ["Si", 0.25, 0.0, 0.1716], ["Si", 0.0, 0.75, 0.1716], ["Si", 0.25, 0.5, 0.1716], ["Si", 0.5, 0.25, 0.1716], ["Si", 0.75, 0.0, 0.1716], ["Si", 0.5, 0.75, 0.1716], ["Si", 0.75, 0.5, 0.1716], ["Si", 0.125, 0.125, 0.1287], ["Si", 0.375, 0.375, 0.1287], ["Si", 0.125, 0.625, 0.1287], ["Si", 0.375, 0.875, 0.1287], ["Si", 0.625, 0.125, 0.1287], ["Si", 0.875, 0.375, 0.1287], ["Si", 0.625, 0.625, 0.1287], ["Si", 0.875, 0.875, 0.1287], ["Si", 0.9933, 0.0086, 0.0889], ["Si", 0.2551, 0.2487, 0.0828], ["Si", 0.0002, 0.4986, 0.0836], ["Si", 0.248, 0.7527, 0.0867], ["Si", 0.4976, 0.0041, 0.0827], ["Si", 0.7488, 0.2524, 0.0844], ["Si", 0.499, 0.5012, 0.0868], ["Si", 0.7478, 0.7507, 0.0852], ["Si", 0.1278, 0.3745, 0.0396], ["Si", 0.3859, 0.1335, 0.0345], ["Si", 0.1197, 0.8871, 0.0493], ["Si", 0.3738, 0.6274, 0.0447], ["Si", 0.6248, 0.3825, 0.0428], ["Si", 0.8768, 0.1269, 0.0423], ["Si", 0.6242, 0.8773, 0.0409], ["Si", 0.8737, 0.6261, 0.0418], ["Si", 0.0197, 0.2294, 0.9976], ["Si", 0.221, 0.0222, 0.0032], ["Si", 0.9859, 0.7768, 0.0057], ["Si", 0.2767, 0.4847, 0.9999], ["Si", 0.4986, 0.2926, 0.9903], ["Si", 0.7754, 0.9798, 0.0002], ["Si", 0.5121, 0.7322, 0.0004], ["Si", 0.7244, 0.5269, 0.9987], ["O", 0.8998, 0.5032, 0.4726], ["O", 0.6066, 0.9956, 0.6467], ["O", 0.345, 0.1247, 0.6498], ["O", 0.1754, 0.5611, 0.6517], ["O", 0.2395, 0.9358, 0.961], ["Hf", 0.7416, 0.5473, 0.5013], ["O", 0.6228, 0.8547, 0.5734], ["O", 0.1974, 0.9933, 0.5376], ["O", 0.7398, 0.613, 0.796], ["O", 0.7806, 0.2134, 0.8806], ["O", 0.9167, 0.1862, 0.7938], ["Ba", 0.8716, 0.6859, 0.8653], ["O", 0.4053, 0.8324, 0.5498], ["O", 0.5314, 0.151, 0.8372], ["Hf", 0.9568, 0.8844, 0.6573], ["O", 0.9628, 0.5366, 0.7626], ["Hf", 0.5284, 0.9695, 0.5337], ["Hf", 0.0617, 0.5772, 0.7014], ["Hf", 0.6227, 0.4714, 0.5923], ["O", 0.0791, 0.7231, 0.9703], ["Hf", 0.0977, 0.1473, 0.5187], ["O", 0.7011, 0.0431, 0.5351], ["O", 0.0729, 0.0314, 0.7681], ["O", 0.6191, 0.6328, 0.9889], ["O", 0.5924, 0.5882, 0.8947], ["O", 0.3952, 0.8871, 0.8763], ["O", 0.1508, 0.932, 0.6298], ["O", 0.6826, 0.3841, 0.54], ["Hf", 0.1377, 0.5197, 0.7959], ["Hf", 0.6212, 0.4797, 0.7784], ["O", 0.143, 0.8336, 0.8982], ["O", 0.0936, 0.3349, 0.7871], ["O", 0.5708, 0.7862, 0.8306], ["Hf", 0.9307, 0.3413, 0.7511], ["O", 0.0951, 0.4369, 0.8818], ["O", 0.6985, 0.179, 0.6003], ["Hf", 0.3751, 0.0618, 0.8583], ["O", 0.4683, 0.3747, 0.7678], ["O", 0.4997, 0.6214, 0.7589], ["Ba", 0.9835, 0.2736, 0.63], ["O", 0.7811, 0.4454, 0.6327], ["O", 0.3809, 0.3754, 0.4471], ["O", 0.162, 0.1909, 0.5802], ["Hf", 0.8139, 0.6475, 0.628], ["Hf", 0.6483, 0.9963, 0.7125], ["O", 0.7597, 0.4713, 0.9537], ["O", 0.0542, 0.1787, 0.8722], ["O", 0.8477, 0.2593, 0.7002], ["O", 0.761, 0.5966, 0.5641], ["O", 0.2972, 0.1874, 0.8146], ["Hf", 0.2434, 0.7513, 0.9427], ["Hf", 0.8212, 0.7005, 0.7511], ["Hf", 0.5417, 0.7638, 0.8913], ["Hf", 0.887, 0.9967, 0.7739], ["O", 0.0948, 0.7767, 0.6884], ["Hf", 0.7174, 0.1972, 0.818], ["O", 0.4868, 0.9463, 0.7327], ["O", 0.1175, 0.1185, 0.9796], ["O", 0.6172, 0.1213, 0.438], ["Ba", 0.3978, 0.5134, 0.6966], ["O", 0.8775, 0.6423, 0.6905], ["O", 0.5416, 0.3533, 0.6344], ["Ba", 0.2537, 0.9478, 0.7188], ["O", 0.7843, 0.8308, 0.6378], ["O", 0.5953, 0.1847, 0.6917], ["O", 0.951, 0.9853, 0.9114], ["Hf", 0.7642, 0.2193, 0.5338], ["O", 0.7578, 0.3454, 0.7769], ["O", 0.6951, 0.8534, 0.9018], ["O", 0.4699, 0.972, 0.4751], ["Hf", 0.4246, 0.324, 0.8251], ["Hf", 0.1097, 0.1594, 0.8119], ["Hf", 0.2431, 0.8209, 0.5243], ["O", 0.6091, 0.3758, 0.8369], ["O", 0.9111, 0.0255, 0.619], ["Hf", 0.2709, 0.4846, 0.891], ["O", 0.2032, 0.2383, 0.4795], ["O", 0.0348, 0.3972, 0.6991], ["O", 0.7137, 0.084, 0.7625], ["O", 0.0235, 0.0402, 0.4742], ["O", 0.9654, 0.2885, 0.9546], ["Hf", 0.9497, 0.3255, 0.8945], ["O", 0.9406, 0.2202, 0.5428], ["O", 0.2925, 0.4682, 0.826], ["O", 0.6571, 0.4782, 0.7155], ["O", 0.3754, 0.3801, 0.9855], ["O", 0.8705, 0.8792, 0.4421], ["O", 0.4847, 0.5714, 0.57], ["O", 0.2934, 0.1224, 0.9063], ["O", 0.7266, 0.049, 0.9587], ["Hf", 0.2583, 0.0545, 0.5997], ["O", 0.5841, 0.5094, 0.4701], ["Hf", 0.24, 0.8001, 0.8422], ["O", 0.8268, 0.4493, 0.8766], ["Hf", 0.5123, 0.793, 0.7736], ["O", 0.9809, 0.7262, 0.6177], ["O", 0.3306, 0.8268, 0.7883], ["Hf", 0.7381, 0.9872, 0.6018], ["O", 0.7747, 0.2584, 0.473], ["O", 0.1913, 0.9922, 0.8444], ["O", 0.9097, 0.816, 0.7868], ["O", 0.6814, 0.8175, 0.739], ["O", 0.3606, 0.7524, 0.6381], ["Hf", 0.7837, 0.0199, 0.8986], ["Hf", 0.5201, 0.1622, 0.6339], ["O", 0.4101, 0.3747, 0.8877], ["Hf", 0.652, 0.4188, 0.9026], ["O", 0.3132, 0.6684, 0.8859], ["Hf", 0.1764, 0.7276, 0.6266], ["O", 0.2708, 0.777, 0.4665], ["O", 0.7312, 0.7133, 0.4755], ["O", 0.4407, 0.7654, 0.9555], ["O", 0.4434, 0.0795, 0.575], ["O", 0.8679, 0.9549, 0.7096], ["O", 0.7925, 0.0177, 0.8333], ["O", 0.1779, 0.7075, 0.5639], ["O", 0.622, 0.6327, 0.6335], ["O", 0.2036, 0.5754, 0.7423], ["Hf", 0.6985, 0.3408, 0.6807], ["O", 0.1054, 0.621, 0.4439], ["Hf", 0.1304, 0.0231, 0.9089], ["Hf", 0.4989, 0.729, 0.5987], ["O", 0.8789, 0.872, 0.9886], ["O", 0.1131, 0.6744, 0.8279], ["O", 0.2488, 0.5539, 0.9541], ["O", 0.5739, 0.2984, 0.9467]]}, "structure_after_r2scan": {"lattice_angstrom": [[10.88, 0.0, 0.0], [0.0, 10.88, 0.0], [0.0, 0.0, 31.704]], "sites_fractional": [["Si", 0.9796, 0.9779, 0.4296], ["Si", 0.2715, 0.2817, 0.4337], ["Si", 0.9963, 0.5277, 0.4299], ["Si", 0.2177, 0.7123, 0.4232], ["Si", 0.5153, 0.0198, 0.4274], ["Si", 0.7292, 0.2189, 0.4256], ["Si", 0.4955, 0.4692, 0.4312], ["Si", 0.772, 0.774, 0.4299], ["Si", 0.1174, 0.3778, 0.3916], ["Si", 0.3667, 0.1292, 0.3891], ["Si", 0.1211, 0.8709, 0.386], ["Si", 0.3784, 0.6123, 0.3883], ["Si", 0.6259, 0.3674, 0.3848], ["Si", 0.877, 0.1183, 0.3854], ["Si", 0.6215, 0.8726, 0.3878], ["Si", 0.8687, 0.6324, 0.3838], ["Si", 0.0013, 0.2502, 0.3448], ["Si", 0.2481, 0.9997, 0.3445], ["Si", 0.9983, 0.7508, 0.3414], ["Si", 0.2469, 0.4952, 0.3444], ["Si", 0.4962, 0.2459, 0.343], ["Si", 0.7476, 0.9959, 0.343], ["Si", 0.4971, 0.7458, 0.3447], ["Si", 0.7477, 0.4988, 0.3431], ["Si", 0.125, 0.125, 0.3003], ["Si", 0.375, 0.375, 0.3003], ["Si", 0.125, 0.625, 0.3003], ["Si", 0.375, 0.875, 0.3003], ["Si", 0.625, 0.125, 0.3003], ["Si", 0.875, 0.375, 0.3003], ["Si", 0.625, 0.625, 0.3003], ["Si", 0.875, 0.875, 0.3003], ["Si", 0.0, 0.0, 0.2574], ["Si", 0.25, 0.25, 0.2574], ["Si", 0.0, 0.5, 0.2574], ["Si", 0.25, 0.75, 0.2574], ["Si", 0.5, 0.0, 0.2574], ["Si", 0.75, 0.25, 0.2574], ["Si", 0.5, 0.5, 0.2574], ["Si", 0.75, 0.75, 0.2574], ["Si", 0.125, 0.375, 0.2145], ["Si", 0.375, 0.125, 0.2145], ["Si", 0.125, 0.875, 0.2145], ["Si", 0.375, 0.625, 0.2145], ["Si", 0.625, 0.375, 0.2145], ["Si", 0.875, 0.125, 0.2145], ["Si", 0.625, 0.875, 0.2145], ["Si", 0.875, 0.625, 0.2145], ["Si", 0.0, 0.25, 0.1716], ["Si", 0.25, 0.0, 0.1716], ["Si", 0.0, 0.75, 0.1716], ["Si", 0.25, 0.5, 0.1716], ["Si", 0.5, 0.25, 0.1716], ["Si", 0.75, 0.0, 0.1716], ["Si", 0.5, 0.75, 0.1716], ["Si", 0.75, 0.5, 0.1716], ["Si", 0.125, 0.125, 0.1287], ["Si", 0.375, 0.375, 0.1287], ["Si", 0.125, 0.625, 0.1287], ["Si", 0.375, 0.875, 0.1287], ["Si", 0.625, 0.125, 0.1287], ["Si", 0.875, 0.375, 0.1287], ["Si", 0.625, 0.625, 0.1287], ["Si", 0.875, 0.875, 0.1287], ["Si", 0.9943, 0.0079, 0.0888], ["Si", 0.2566, 0.2479, 0.0829], ["Si", 0.0017, 0.4974, 0.0839], ["Si", 0.2489, 0.7519, 0.0869], ["Si", 0.4996, 0.0027, 0.0828], ["Si", 0.7506, 0.2509, 0.0846], ["Si", 0.4998, 0.5004, 0.0868], ["Si", 0.7498, 0.7495, 0.0851], ["Si", 0.1301, 0.3739, 0.0393], ["Si", 0.388, 0.1321, 0.0346], ["Si", 0.1218, 0.8857, 0.0496], ["Si", 0.3742, 0.6279, 0.0442], ["Si", 0.6269, 0.381, 0.0434], ["Si", 0.8786, 0.1266, 0.0415], ["Si", 0.6275, 0.8777, 0.0406], ["Si", 0.8775, 0.6252, 0.0416], ["Si", 0.0257, 0.2259, 0.9978], ["Si", 0.2252, 0.0185, 0.004], ["Si", 0.9913, 0.7754, 0.0059], ["Si", 0.2807, 0.4823, 0.9998], ["Si", 0.5025, 0.2903, 0.9914], ["Si", 0.781, 0.977, 0.9996], ["Si", 0.5168, 0.7308, 0.001], ["Si", 0.7266, 0.5252, 0.0001], ["O", 0.9058, 0.5019, 0.4712], ["O", 0.625, 0.9894, 0.6457], ["O", 0.3618, 0.1167, 0.6486], ["O", 0.1931, 0.5562, 0.6513], ["O", 0.2469, 0.9317, 0.9617], ["Hf", 0.7478, 0.5448, 0.4993], ["O", 0.6397, 0.8497, 0.5723], ["O", 0.2135, 0.9869, 0.5365], ["O", 0.7563, 0.6076, 0.7946], ["O", 0.796, 0.2056, 0.8792], ["O", 0.933, 0.1807, 0.7927], ["Ba", 0.8835, 0.6795, 0.8661], ["O", 0.4232, 0.8252, 0.548], ["O", 0.5471, 0.1478, 0.8368], ["Hf", 0.9711, 0.8754, 0.6562], ["O", 0.9788, 0.5308, 0.7618], ["Hf", 0.5448, 0.963, 0.5316], ["Hf", 0.0787, 0.5731, 0.7006], ["Hf", 0.6374, 0.4666, 0.591], ["O", 0.0844, 0.7225, 0.9699], ["Hf", 0.1113, 0.1397, 0.5174], ["O", 0.7158, 0.04, 0.5342], ["O", 0.0896, 0.0262, 0.7674], ["O", 0.6227, 0.631, 0.9888], ["O", 0.6029, 0.5837, 0.8959], ["O", 0.4107, 0.8852, 0.8749], ["O", 0.1705, 0.9238, 0.6284], ["O", 0.6972, 0.3793, 0.5393], ["Hf", 0.1521, 0.5143, 0.7952], ["Hf", 0.6386, 0.4739, 0.7771], ["O", 0.1576, 0.8299, 0.8975], ["O", 0.1102, 0.3287, 0.7849], ["O", 0.5765, 0.7668, 0.8303], ["Hf", 0.9465, 0.3365, 0.7499], ["O", 0.1086, 0.4304, 0.8799], ["O", 0.7163, 0.1738, 0.6001], ["Hf", 0.3892, 0.0604, 0.8585], ["O", 0.4825, 0.3724, 0.7672], ["O", 0.5195, 0.6162, 0.7552], ["Ba", 0.9987, 0.2678, 0.6274], ["O", 0.7982, 0.4399, 0.6312], ["O", 0.3841, 0.3757, 0.447], ["O", 0.1773, 0.1841, 0.5795], ["Hf", 0.8301, 0.6402, 0.6256], ["Hf", 0.6637, 0.9915, 0.7117], ["O", 0.7617, 0.4671, 0.9551], ["O", 0.0672, 0.1728, 0.8712], ["O", 0.8637, 0.2513, 0.6993], ["O", 0.7748, 0.5928, 0.5627], ["O", 0.3119, 0.1863, 0.815], ["Hf", 0.2508, 0.7473, 0.9435], ["Hf", 0.8368, 0.6971, 0.7499], ["Hf", 0.5512, 0.7576, 0.8916], ["Hf", 0.9034, 0.9915, 0.7727], ["O", 0.1123, 0.7704, 0.6872], ["Hf", 0.7326, 0.1906, 0.817], ["O", 0.503, 0.9422, 0.7325], ["O", 0.1233, 0.1147, 0.98], ["O", 0.6204, 0.1222, 0.4394], ["Ba", 0.4143, 0.5043, 0.6949], ["O", 0.8943, 0.6418, 0.6896], ["O", 0.557, 0.3461, 0.6328], ["Ba", 0.2694, 0.9418, 0.7178], ["O", 0.8014, 0.8238, 0.6354], ["O", 0.6107, 0.1779, 0.6905], ["O", 0.9632, 0.9786, 0.9102], ["Hf", 0.7791, 0.2157, 0.5318], ["O", 0.7759, 0.3403, 0.7771], ["O", 0.7058, 0.8477, 0.8995], ["O", 0.4749, 0.9699, 0.4745], ["Hf", 0.4399, 0.3229, 0.8247], ["Hf", 0.1248, 0.1551, 0.8113], ["Hf", 0.2604, 0.8152, 0.5227], ["O", 0.6232, 0.3751, 0.836], ["O", 0.9284, 0.0193, 0.6187], ["Hf", 0.2842, 0.4825, 0.8905], ["O", 0.2123, 0.2342, 0.4787], ["O", 0.0484, 0.3933, 0.6974], ["O", 0.7291, 0.0801, 0.7614], ["O", 0.0325, 0.0357, 0.4737], ["O", 0.9756, 0.2837, 0.9537], ["Hf", 0.9623, 0.32, 0.894], ["O", 0.9549, 0.2147, 0.5416], ["O", 0.3069, 0.4639, 0.8254], ["O", 0.6758, 0.4654, 0.7143], ["O", 0.3811, 0.3799, 0.9849], ["O", 0.8744, 0.8776, 0.4433], ["O", 0.501, 0.5663, 0.5686], ["O", 0.3059, 0.118, 0.9067], ["O", 0.7357, 0.043, 0.9568], ["Hf", 0.2752, 0.0485, 0.5979], ["O", 0.5877, 0.5056, 0.4699], ["Hf", 0.2558, 0.7961, 0.8418], ["O", 0.8375, 0.4443, 0.8785], ["Hf", 0.5264, 0.7854, 0.7728], ["O", 0.9985, 0.7169, 0.6167], ["O", 0.3446, 0.8177, 0.7869], ["Hf", 0.7555, 0.982, 0.6002], ["O", 0.7846, 0.2559, 0.4716], ["O", 0.2075, 0.9885, 0.8438], ["O", 0.9272, 0.8106, 0.7854], ["O", 0.6963, 0.8129, 0.7391], ["O", 0.3786, 0.7443, 0.6369], ["Hf", 0.7962, 0.0137, 0.8976], ["Hf", 0.5361, 0.1549, 0.6323], ["O", 0.4277, 0.3772, 0.8872], ["Hf", 0.6589, 0.4141, 0.9037], ["O", 0.3277, 0.6653, 0.8857], ["Hf", 0.1942, 0.722, 0.6252], ["O", 0.279, 0.7736, 0.4648], ["O", 0.7331, 0.7117, 0.4749], ["O", 0.4488, 0.7641, 0.9552], ["O", 0.4612, 0.0717, 0.5737], ["O", 0.8819, 0.9472, 0.7086], ["O", 0.8079, 0.0108, 0.8317], ["O", 0.1958, 0.703, 0.5628], ["O", 0.6381, 0.6274, 0.6323], ["O", 0.22, 0.5672, 0.7417], ["Hf", 0.7161, 0.3313, 0.6782], ["O", 0.1098, 0.6215, 0.4432], ["Hf", 0.1426, 0.018, 0.9085], ["Hf", 0.5159, 0.7239, 0.5969], ["O", 0.8835, 0.8689, 0.988], ["O", 0.1299, 0.6689, 0.8276], ["O", 0.2526, 0.5493, 0.9532], ["O", 0.5788, 0.2924, 0.9476]]}, "definitions": "The barrier for holes is the channel's valence edge less the insulator's, and that for electrons is the insulator's conduction edge less the channel's. By our own rule, the glass's valence edge passes over one filled level for every 20 anions, which in oxides usually puts it 0.2 to 0.7 eV under the highest, and with nitrogen can put it further. Its conduction edge passes over up to as many empty levels that are spread over fewer than ten atoms.", "run_times": ["r²SCAN and HSE06 on the channel's crystal in our DFT code (8 atoms): 26 s on 16 vCPUs (Intel Xeon).", "melt, quench and vibrations of the glass with PET-MAD, 6 runs (99 atoms): 970 to 2,578 s each on 4 vCPUs (AMD EPYC, Intel Xeon).", "r²SCAN relaxation of the glass in our DFT code, 6 runs (99 atoms): 268 to 733 s each on 16 vCPUs (Intel Xeon).", "levels of the glass in our DFT code, once with HSE06 and twice with dielectric-dependent PBE0, 6 runs (99 atoms): 452 to 945 s each on 16 vCPUs (AMD EPYC, Intel Xeon).", "melt and quench of the insulator on the channel with PET-MAD, 10 runs (214 atoms): 519 to 1,431 s each on 16 vCPUs (AMD EPYC, Intel Xeon).", "r²SCAN relaxation of the stack in our DFT code, 10 runs (214 atoms): 172 to 521 s each on 16 vCPUs (AMD EPYC, Intel Xeon)."]}